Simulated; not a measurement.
{"film": "amorphous InGaZnO₄ (cooled at 3 K/ps)", "defect": "one F in place of an O", "series": "F atoms in place of O in amorphous InGaZnO₄ (cooled at 3 K/ps), from site to site", "method": "Plane-wave PAW DFT in our DFT code, at the one k-point (¼, ¼, ¼) and at the film's own fixed lattice. r²SCAN found the structures, with the middle of a smooth cutoff at 330 eV in the searches and then at 540 eV. HSE06, DD-PBE0 and HISS are single points at those structures, at 510 eV. DD-PBE0 has 1/ε∞ = 0.275 of exact exchange, by the film's calculated ε∞, and HISS is a double range-separated hybrid. An even number of electrons was relaxed without spin, and then tested for a lower magnetic state in r²SCAN, but not in the hybrids. \"HSE06, relaxed\" is no single point, but has each structure converged again in HSE06. At each charge DFT relaxed starting structures about the site. Where a first round of those gave a form of the wanted sort, with an even number of electrons, a learned potential proposed more. The lowest form of that sort was taken, which needn't be the lowest in the cell. Where hops were searched, it then settled, step by step, into any lower minimum that it reaches with its charge kept, either over less than 0.2 eV or, if that minimum is no hop away, by a way no higher than its lowest hop. The film wasn't annealed about it. At +1 it's the ion F⁻ at the chosen O's site, or within 2.5 Å of it. At −1, r²SCAN searched for a form that traps two further electrons on metals, of which one lies within 4.2 Å of that site or of the ion. Where there is none, or the level (+1/−1) lies over the conduction edge, it's a shallow donor as far as this search shows, and any such trap is at most metastable. Its starts had the ion at or beside its site, so that form and level are for an ion that has had no time to diffuse away. Parting into a neutral vacancy and a distant ion is often lower, and is estimated apart, where both were calculated. That adds the vacancy's formation energy to that of the added ion that is its cell's lowest in r²SCAN, with no interaction or barrier. Charge 0 wasn't searched, since all three traps of one electron that we tested gave it to the band in a larger cell. A formation energy has the Fermi level at the same method's conduction edge, counts F from ½F₂ and O from ½O₂ at rest, and has Kumagai and Oba's correction for a charge's images. A level (q/q′) is the Fermi level at which those charges' lowest forms tie. Unless they say otherwise, levels are counted from the same method's conduction edge in the perfect cell, with its atoms at rest, so a positive one is in the band. The valence edge is that cell's highest filled level, and a level under it means that the holes would rather be in the band. Two charges' forms may lie at different places, and what is calculated from both then includes the energy of that move. The edges are from a 2×2×2 mesh through Γ. Electrons that spread over more than a quarter of the atoms are the band's, and give no value. Atoms' charges and spins, lengths and harmonic wavenumbers are r²SCAN's, the last with all but the defect's own atoms held. A free energy adds the ideal gases, those atoms' modes and an O₂'s spin states, less the chosen O's three modes for each O of the film that those atoms include or replace, and no other change in the film's vibrations or edges. To see whether the glass itself had relaxed, each of r²SCAN's forms was undone and relaxed, which can miss a gain. A form one hop away wasn't, and may include one. It's the end of a hop that was recorded, and others may end lower. In, Ga and Zn count as bonded to O, F or N within 2.65, 2.35 and 2.5 Å, and to Cl within 0.35 more. Two anions are bonded within 2.1 Å, or 2.3 with Cl. A metal's count of O leaves out an added O₂. Its bond to O is broken or made if it passes that length by 0.15 Å on both sides. Coordinates are in Å from the middle of the defect's anions, or from the O that has most of a lone hole, as are a form's distances to the chosen site and to other forms. The film's change leaves out any atom that is added or taken out, with its bonds.", "film's_making": "The film is modelled by 8 cubic, periodic and stoichiometric cells of 168 atoms, with no surface and no hydrogen of their own. A learned potential cooled each from a melt, at 3 K/ps from 1,900 to 700 K, at no pressure. r²SCAN relaxed the cells to zero pressure, though a cube keeps a shear stress of about 1 GPa, and aged them: it put a vacancy (neutral, and +2) or a proton at each O, or a hydride beside each metal atom, relaxed, undid that and relaxed again, and kept any form that was over 0.04 eV lower with no O–O or metal–metal bond. A wider search can still find lower ones. A sputtered or ALD film isn't made so, and its structure may differ.", "known_errors": "At 30 sites of ten such defects in three compositions, r²SCAN's search was repeated with up to twice the starts and other random shakes. Of their 55 forms, 51 kept their energy within 0.05 eV. The other four differed by 0.3 to 0.5 eV (20 to 35% of r²SCAN's mean gap), two each way, so a search can miss a lower form. The two that fell were among the five traps beside F or Cl, so the level (+1/−1) may well be too high, there by 0.15 eV. In cells four times as large, relaxed again in r²SCAN at the lower cutoff and with no new search, 55 formation energies moved by 0.13 eV, and 39 levels by 0.12 (root mean squares; both about 9% of that gap). Those of charged added O, of two holes and of two trapped electrons moved by up to 0.5. At the same structures, 16 r²SCAN levels differed in VASP by 0.04 eV, and 47 formation energies by 0.08 (root mean squares; 3 and 6% of that gap). From each method's conduction edge, 27 two-electron levels of added O, and of N, F or Cl in an O's place, lay on average 0.60 eV higher in r²SCAN than in the RPA with G₀W₀'s edge, and 0.42 higher in HSE06 (20 and 14% of G₀W₀'s gap). DD-PBE0's and HISS's differed from the RPA's by 2 and 4% of it (root mean squares).", "lab_check": "No energy or level of this defect in an amorphous film was compared with a measurement, so those and their trends with composition are unchecked. In crystals, the enthalpies of making ZnF₂ and GaF₃ from their metals' oxides and F₂, with O₂ given off, were compared with measured ones, at 298 K and with r²SCAN's harmonic modes. HSE06's were 2.5% off (0.05 eV for each F; a root mean square), within our bar of 0.2 eV, r²SCAN's and DD-PBE0's 3%, and HISS's 6%. In crystalline In₂O₃ and ZnO, r²SCAN's search found no form that traps further electrons. That agrees with measured films of In₂O₃ and (Mg,Zn)O, in which F is a shallow donor, though most of their F gives no carrier. HSE06's gap of amorphous InGaZnO₄ is 21% under measured ones, and DD-PBE0's and HISS's are 8 to 9% over.", "cell": {"atoms": "In24 Ga24 Zn24 O96", "side_Å": 12.9, "film's_density_g/cm³": 5.88}, "site": "cell 6, site 148 (InGaZn), an O that was chosen at random, apart from its cell's others", "that_O_in_the_perfect_film": {"its_metals_(and_how_many_O_each_has)": "Ga at 1.82 Å (4 O), Zn at 1.91 Å (4 O), In at 2.07 Å (6 O)", "Bader_charge_e": -1.29, "electron's_potential_energy_over_the_mean_at_O_eV": -0.14, "atoms_within_3.5_Å_of_it_xyz": "O 0.00 0.00 0.00; Ga -0.86 -0.06 -1.60; Zn -0.69 1.09 1.41; In 1.24 -1.57 0.55; O -0.58 -2.80 0.55; O -1.08 1.63 -2.25; O -0.54 2.91 0.60; O 0.26 -0.75 -2.92; O -2.50 -0.94 -1.67; O 2.00 -2.20 -1.40; O 3.09 -0.35 1.15; O 0.51 -1.81 2.77; O 2.29 2.45 -0.28; O 0.01 1.07 3.21; O -2.52 0.90 2.15; Ga -0.79 3.11 -1.26"}, "cell's_gap_eV": {"r²SCAN": 1.44, "HSE06": 2.57, "DD-PBE0": 3.51, "HISS": 3.5, "HSE06, relaxed": 2.64}, "calculated_static_permittivity_in_the_correction": 12.8, "charges": [{"charge": "+1", "starting_structures": "24, of which 1 went to another place or bonding", "it_is": "a fluoride ion", "its_anions": [{"atom": "F", "its_metals_(and_how_many_O_each_has)": "Ga at 1.92 Å (3 O), Zn at 2.08 Å (3 O), In at 2.27 Å (5 O)", "Bader_charge_e": -0.79}], "from_the_chosen_site_Å": 0.13, "film's_change": {"furthest_move": "O by 0.81 Å", "move_over_0.5_Å": "1 O", "bonds_broken": "1 Ga–O and 1 Zn–O", "bonds_made": "1 Zn–O"}, "atoms_within_3.5_Å_xyz": "F 0.00 0.00 0.00; Ga -0.86 -0.08 -1.72; Zn -0.64 1.23 1.55; In 1.34 -1.71 0.66; O -0.57 -2.71 0.59; O -1.01 1.64 -2.19; O 0.37 -0.75 -2.86; O -0.44 2.89 0.64; O -2.42 -0.99 -1.58; O 2.93 -0.36 1.25; O 2.03 -2.25 -1.26; O 2.37 2.41 -0.18; O -2.42 0.85 2.21; O 0.58 -1.88 2.80; Ga -0.70 3.13 -1.21; O 0.10 1.03 3.28", "its_own_atoms'_wavenumbers_cm⁻¹": [395, 311, 181], "formation_energy_eV": {"r²SCAN": -0.44, "HSE06": -0.21, "DD-PBE0": 0.17, "HISS": 0.1, "HSE06, relaxed": -0.18}, "of_which_the_images'_correction_in_r²SCAN_eV": 0.12, "to_add_for_a_free_energy_eV": {"against": "1 bar of F₂ and 0.2 bar of O₂", "100 °C": -0.07, "400 °C": -0.12}}, {"charge": "−1", "starting_structures": "42, of which 22 shared their charge with a band, or had no bond to hold it", "it_is": "a fluoride ion, with two electrons trapped near it", "its_anions": [{"atom": "F", "its_metals_(and_how_many_O_each_has)": "Ga at 1.97 Å (4 O), In at 2.18 Å (5 O)", "Bader_charge_e": -0.8}], "trapped_electrons": {"of_the_highest_filled_level": "Zn with 2 O has 21% (and gains 0.53 e), Ga with 3 O has 18% (and gains 0.61 e)", "closest_of_those_metals": "Zn–Ga at 2.47 Å, against 3.20 in the perfect film"}, "from_the_chosen_site_Å": 1.97, "film's_change": {"furthest_move": "O by 2.35 Å", "move_over_0.5_Å": "3 O and 1 Zn", "bonds_broken": "1 Ga–O and 2 Zn–O", "bonds_made": "1 Ga–O and 2 Zn–O"}, "atoms_within_3.5_Å_xyz": "F 0.00 0.00 0.00; Ga 1.75 0.68 0.59; In -0.33 -1.77 1.23; O 1.46 -0.77 2.00; O -2.23 -0.94 0.94; O 0.97 2.38 0.52; O 2.51 0.00 -1.00; O 0.26 -2.67 -0.67; Ga -2.67 -0.58 -0.81; O -1.55 -1.25 -2.13; O 0.65 1.29 -2.58; Zn 2.04 -1.84 -1.16; Ga -0.27 -0.20 -2.96; Zn -2.32 0.59 2.09; Zn 0.65 2.89 -1.39; O -1.96 2.36 1.26; O -2.81 1.12 -1.45", "its_own_atoms'_wavenumbers_cm⁻¹": [399, 324, 201], "trapped_electrons'_Kohn–Sham_level_from_the_conduction_edge_eV": {"r²SCAN": -0.83, "HSE06": -1.51, "DD-PBE0": -2.37, "HISS": -2.1, "HSE06, relaxed": -1.54}, "formation_energy_eV": {"r²SCAN": 0.9, "HSE06": 0.76, "DD-PBE0": 0.38, "HISS": 0.62, "HSE06, relaxed": 0.73}, "of_which_the_images'_correction_in_r²SCAN_eV": 0.08, "to_add_for_a_free_energy_eV": {"against": "1 bar of F₂ and 0.2 bar of O₂", "100 °C": -0.06}}], "between_the_charges'_forms_in_r²SCAN_Å": {"+1 and −1": 2.0}, "levels_from_the_conduction_edge_eV": {"(+1/−1)": {"r²SCAN": 0.67, "HSE06": 0.48, "DD-PBE0": 0.1, "HISS": 0.26, "HSE06, relaxed": 0.45}}, "stablest_of_these_charges_at_the_conduction_edge,_before_any_hop": {"r²SCAN": "+1", "HSE06": "+1", "DD-PBE0": "+1", "HISS": "+1", "HSE06, relaxed": "+1"}, "those_methods_agree_on_it": true, "formation_energy_of_this_site's_bare_vacancy,_before_any_settling_elsewhere,_by_charge_eV": {"+2": {"r²SCAN": 5.02, "HSE06": 5.4, "DD-PBE0": 6.25, "HISS": 6.54, "HSE06, relaxed": 5.45}, "0": {"r²SCAN": 3.88, "HSE06": 3.75, "DD-PBE0": 3.81, "HISS": 4.2, "HSE06, relaxed": 3.74}}, "energy_of_filling_it_from_½F₂,_with_electrons_at_the_conduction_edge_eV": {"from charge 0 to +1": {"r²SCAN": -4.32, "HSE06": -3.96, "DD-PBE0": -3.64, "HISS": -4.09, "HSE06, relaxed": -3.92}, "from charge +2 to +1": {"r²SCAN": -5.47, "HSE06": -5.61, "DD-PBE0": -6.08, "HISS": -6.44, "HSE06, relaxed": -5.62}}, "if_it_parts_into_that_vacancy_and_a_distant_ion": {"added_ions_compared_in_this_cell": 2, "formation_energy_of_the_lowest_at_−1_eV": {"r²SCAN": -2.87, "HSE06": -2.84, "DD-PBE0": -3.28, "HISS": -3.44, "HSE06, relaxed": -2.87}, "its_sum_with_the_neutral_vacancy's_eV": {"r²SCAN": 1.0, "HSE06": 0.91, "DD-PBE0": 0.53, "HISS": 0.76, "HSE06, relaxed": 0.87}, "that_sum_over_the_searched_form_at_−1_eV": {"r²SCAN": 0.1, "HSE06": 0.15, "DD-PBE0": 0.15, "HISS": 0.14, "HSE06, relaxed": 0.14}, "level_(+1/−1)_with_that_sum,_from_the_conduction_edge_eV": {"r²SCAN": 0.72, "HSE06": 0.56, "DD-PBE0": 0.18, "HISS": 0.33, "HSE06, relaxed": 0.52}}, "notes": ["At charge +1, this is the form into which it settled while its hops were searched, 0.04 eV under the first search's lowest in r²SCAN. ", "At charge −1 the ion lies 2.0 Å from its site, so that form may be better seen as an added ion near a neutral vacancy.", "At charge −1, the film doesn't go back once the defect is undone, but in r²SCAN stays 0.14 eV over where it began.", "In r²SCAN, HSE06, DD-PBE0, HISS and relaxed HSE06 it's a shallow donor here, unless the ion can leave its site behind, and this form at −1 is at most metastable."], "note_on_the_runs": "A run of rough relaxations has up to four, with the time of all and the steps of the longest.", "run_times": ["rough r²SCAN relaxations of a search, in our DFT code, 30 runs (168 atoms): 73 to 1,548 s each on 4 vCPUs (AMD EPYC, Intel Xeon).", "relaxations with a learned potential, and not DFT (168 atoms): 5 s on one shared H100.", "r²SCAN relaxation and single point, in our DFT code, 6 runs (168 atoms): 199 to 760 s each on 8 vCPUs (AMD EPYC, Intel Xeon).", "single points in HSE06, DD-PBE0, HISS, with the search for lower states, in our DFT code, 3 runs (168 atoms): 38 to 51 s each on one H100.", "HSE06 relaxation and single point, in our DFT code, 3 runs (168 atoms): 23 to 26 s each on one H100.", "r²SCAN force constants by finite differences, in our DFT code, 4 runs (168 atoms): 191 to 505 s each on 8 vCPUs (AMD EPYC, Intel Xeon).", "the molecule F₂ in each method, with its modes, in our DFT code (2 atoms): 213 s on 8 vCPUs (Intel Xeon).", "the molecule O₂ in each method, in our DFT code (2 atoms): 256 s on 8 vCPUs (AMD EPYC).", "rough r²SCAN relaxations of a search, in our DFT code (168 atoms): 52 s on 8 vCPUs (AMD EPYC).", "single points in HSE06, DD-PBE0, HISS, with the search for lower states, in our DFT code (168 atoms): 43 s on one H200.", "HSE06 relaxation and single point, in our DFT code (168 atoms): 27 s on one H200.", "single points in r²SCAN, HSE06, DD-PBE0, HISS, with the search for lower states, in our DFT code (168 atoms): 142 s on one H200.", "single points in HSE06, with the search for lower states, in our DFT code (168 atoms): 34 s on one H200."]}